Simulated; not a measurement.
{"fragment": "H", "formula": "H", "covered_by": "F*, 10 in the cell, or 9.9 a nm²", "face": "Rh(111)", "about": "Part of a network of reactions for the thermal atomic layer deposition of Rh on itself. The slab was cut from the crystal at rev-vdW-DF2's lattice (a = 3.811 Å), and is 6.6 Å thick, with its lowest 50% of atoms held. In rev-vdW-DF2's tests of this slab with Cl, CO and an adatom, a finer k-mesh than the energies' moved an energy of adsorption by up to 0.01 eV (0.6%), a wider cell (where the site was the same) by 0.04 eV (2.1%), and more held layers by 0.06 eV (3.0%), where the percentages are of those energies' mean size. The clean slab has no moment in rev-vdW-DF2, but r²SCAN+rVV10 has a magnetic state that is 3 meV an atom lower, which isn't used.", "method": "Plane-wave PAW DFT in our DFT code. rev-vdW-DF2 made the structures and vibrations, from starts that learned potentials proposed, and r²SCAN+rVV10, optB88-vdW and RPBE are single points on those structures. optB88-vdW is close kin to rev-vdW-DF2, so their agreement shows little. RPBE has no dispersion, so it binds large fragments too weakly, to the slab and to each other. A star marks what is adsorbed. Energies are electronic, with no zero-point energy unless they say so. PET-MAD ran with D3 dispersion. The slab is Rh64, with its lowest 32 atoms held, in a cell of 1.01 nm² by 22.5 Å, with a dipole correction. Its k-mesh is 2×2 shifted for structures and 3×3 shifted for energies, which are extrapolated from a Gaussian smearing of 0.2 eV. Each energy had a search for lower electronic states. rev-vdW-DF2's also tested for a magnet, and the other methods have spin only where it found one. In a bond or a structure the slab's atoms are marked (s) and the layer's (l), and z is from the slab's highest atom under the layer alone. Atoms count as bonded within 1.22 times the sum of their covalent radii plus 0.1 Å, and hollows of different stacking aren't told apart. Wavenumbers are with the slab held still, so by the reduced mass the stretch of a bond to one of its atoms is too low, by up to about half where that atom is much the lighter. The layer is held still too, so the stretch of a heavy atom's bond to one of its light atoms can be several times too low. The layer's copies are spectators, and whatever the equation names is added to them. Every structure has that same count, which stay whole on the slab but are arranged anew, and its energy is taken against the layer alone, as its own search arranged it, which needn't be the lowest way. What is added can squeeze the spectators into the rest of a small cell, which can cost more than on a wide face at this coverage. Only a metal atom that is added, bare or in a complex, may bond to spectators, and not if one of its ligands is their like. Any other bond to one counts as another species, and so as another step. Whether such a layer would form, or last at a process's temperature, isn't tested here.", "the_layer_alone_in_rev-vdW-DF2": {"copies_by_their_bonds": {"F to 2 Rh": 4, "F to 1 Rh": 3, "F to 3 Rh": 3}}, "known_errors": ["Against 9 binding energies of H, O and small molecules on Ru, Rh and Ir, derived from measurements, the mean absolute error was 0.33 eV (29% of the mean size) in rev-vdW-DF2, 0.49 (43%) in r²SCAN+rVV10, 0.33 (29%) in optB88-vdW and 0.29 (25%) in RPBE. In rev-vdW-DF2, all of them were too strong. RPBE's error is mostly that of NH₃ and two alkanes, which it binds too weakly or not at all. In rev-vdW-DF2, 7 differences between them of over 0.2 eV (0.61 on average) were 25% off, and 100% had the right sign. So rev-vdW-DF2 missed our pass mark (0.2 eV and 25%, with differences under 50% off and 85% right in sign). Trends between faces are barely tested. No measured case had a halogen, a precursor or a large ligand, or was on Mo or a compound.", "That check is of clean faces. Among spectators only two values were checked, water's binding among O on Ru and CO's barrier to burning among O on Rh (with 0.44 of a layer, against the measured 0.5), and the mean absolute error was 0.18 eV (20% of the mean size) in rev-vdW-DF2, 0.33 (37%) in r²SCAN+rVV10, 0.18 (21%) in optB88-vdW and 0.27 (30%) in RPBE. These are too few for a pass.", "A lower arrangement may exist. A fragment that is no step's reactant has seldom had such a start.", "Of 161 random states and tops on covered faces, a search twice as long from another seed found one lower by over 0.1 eV for 29 (18%), by 1.12 eV at most, and only a higher one for 25. It found one for 1 of the 2 that had none.", "In 14 random cases with no spin in the narrower cells, VASP's r²SCAN+rVV10 gave the saddles' heights over their two ends within 0.008 eV of this program's on average (1.0% of their mean size), and 0.04 eV at worst."], "search": "The learned potential PET-MAD relaxed 72 starts, and then 32 changes to the lowest. Some were set aside, as it bonded to a spectator (10 starts). Another learned potential relaxed the lowest again. DFT relaxed 5 of the proposed structures.", "reaction": "0.5 H2(g) → H*", "its_energy_eV": {"covered": {"rev-vdW-DF2": -0.33, "r²SCAN+rVV10": -0.38, "optB88-vdW": -0.27, "RPBE": -0.19, "range": "0.19 eV, 65% of their mean size (0.11 eV without RPBE)", "signs": "agree"}, "clean": {"rev-vdW-DF2": -0.52, "r²SCAN+rVV10": -0.64, "optB88-vdW": -0.46, "RPBE": -0.37}}, "rise_from_the_clean_face_eV": {"rev-vdW-DF2": 0.19, "r²SCAN+rVV10": 0.25, "optB88-vdW": 0.19, "RPBE": 0.18, "range": "0.07 eV, 35% of their mean size (0.06 eV without RPBE)", "signs": "agree"}, "in_rev-vdW-DF2": {"bonded": "H to 3 Rh", "bonded_on_the_clean_face": "H to 3 Rh", "bonds_to_the_slab_Å": {"H1–Rh(s)": [1.83, 1.84, 1.84]}, "bader_charge_e": -0.09, "work_function_eV": {"the_layer_alone": 7.8, "with_it": 7.87}, "wavenumbers_cm-1": "678 715 1147", "to_the_nearest_spectators_Å": ["H1–F(l) 3.05", "H1–F(l) 3.11", "H1–F(l) 3.13"], "structure_Å": "H1 0.00 0.00 0.96; Rh(s) -0.03 1.57 0.00; Rh(s) 1.34 -0.80 0.01; Rh(s) -1.37 -0.77 -0.01; F(l) 2.38 -1.80 1.58; F(l) 2.56 1.53 1.84; F(l) -0.25 3.06 1.54"}, "run_times": ["a search for a fragment's layers with the learned potential PET-MAD (88 atoms): 1,709 s on 16 vCPUs (AMD EPYC).", "anneals by molecular dynamics, and relaxations with a learned potential, and not DFT (74 atoms): 104 s on one shared H100.", "relaxations with a learned potential, and not DFT, 2 runs (74 to 75 atoms): 1 s each on one shared H100.", "rev-vdW-DF2 relaxation of a slab in our DFT code, 9 runs (74 to 75 atoms): 43 to 126 s each on 16 vCPUs (AMD EPYC, Intel Xeon).", "rev-vdW-DF2 single point on a slab in our DFT code, with a search for lower electronic states, 3 runs (74 to 75 atoms): 16 to 550 s each on 16 vCPUs (AMD EPYC, Intel Xeon).", "a search for a fragment's poses with the learned potential PET-MAD (65 atoms): 43 s on 16 vCPUs (AMD EPYC).", "a search for a fragment's poses among spectators with the learned potential PET-MAD (75 atoms): 320 s on 16 vCPUs (AMD EPYC).", "r²SCAN+rVV10 single point on a slab in our DFT code, with a search for lower electronic states, 2 runs (74 to 75 atoms): 117 to 120 s each on 16 vCPUs (AMD EPYC).", "optB88-vdW single point on a slab in our DFT code, with a search for lower electronic states, 2 runs (74 to 75 atoms): 38 to 73 s each on 16 vCPUs (AMD EPYC, Intel Xeon).", "RPBE single point on a slab in our DFT code, with a search for lower electronic states, 2 runs (74 to 75 atoms): 30 to 78 s each on 16 vCPUs (AMD EPYC, Intel Xeon).", "rev-vdW-DF2 force constants of an adsorbate by finite differences in our DFT code (75 atoms): 259 s on 16 vCPUs (Intel Xeon)."]}